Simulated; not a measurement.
{"formula": "Pb(PF6)2", "space_group": "P-4m2", "property": "effective masses", "method": {"name": "r²SCAN+rVV10 without spin–orbit coupling or phonons, as the bare bands' conductivity masses, averaged over each edge's carriers at 300 K", "program": "The DFT code and BoltzTraP2 26.3.1", "known_error": "Without spin–orbit coupling, masses in compounds of Tl, Pb, Bi, Po or At can be far off, and in our tests on two lead chalcogenides were about four times the measured ones or more."}, "notes": ["A carrier's mass is the harmonic mean over directions.", "The distance to the next band is the least at one k-point, among the states within 0.1 eV of the edge.", "Spin–orbit coupling on its heavy atoms can change the masses markedly.", "The remaining notes are on the crystal's structure and ground state.", "Without spin–orbit coupling, the gap in r²SCAN+rVV10 of a halide of Tl or Pb is typically about 10% too narrow.", "With spin–orbit coupling a gap in r²SCAN+rVV10 is usually too narrow, so it needn't be nearer the real one than the gap without."], "structure": {"cell": {"a": 5.4, "c": 7.199}, "sites": [["Pb", "1a", 0, 0, 0], ["P", "2g", 0, 0.5, 0.2695], ["F", "2g", 0, 0.5, 0.0336], ["F", "2g", 0, 0.5, 0.4855], ["F", "8l", 0.2105, 0.287, 0.2571]], "relaxed_in": "r²SCAN+rVV10", "starting_structure": "a calculated one, made by putting other elements into a structure from the Materials Project or the Crystallography Open Database and relaxing it with the learned potential PET-OMat"}, "values": {"electron_mass_mₑ": 1.4, "electron_masses_by_direction_mₑ": {"in the ab plane": 0.97, "along c": 13}, "electron_density_of_states_mass_mₑ": 4.2, "effective_density_of_conduction_states_at_300_K_per_cm3": 2.1e+20, "conduction_bottom_at": "X", "distance_to_the_next_conduction_band_eV": 0.34, "hole_mass_mₑ": 2.3, "hole_masses_by_direction_mₑ": {"in the ab plane": 1.6, "along c": 39}, "hole_density_of_states_mass_mₑ": 3.0, "effective_density_of_valence_states_at_300_K_per_cm3": 1.3e+20, "valence_top_at": "A", "distance_to_the_next_valence_band_eV": 0.24}, "ground_state": {"method": "r²SCAN+rVV10", "program": "dft", "energy_above_hull_meV_per_atom": 30, "magnetic_order": "none"}, "run_times": {"this_property": ["r²SCAN+rVV10 single point with band energies, 2 runs (15 atoms, 54 k-points): 12 s (bands at 30 k-points) and 19 s (bands at 39 k-points) on 4 vCPUs (Intel Xeon).", "r²SCAN+rVV10 single point with band energies, 4 runs (15 atoms, 54 k-points): from 6 s (bands at 249 k-points) to 22 s (bands at 320 k-points) on 16 vCPUs, summing to 67 s.", "BoltzTraP2, band interpolation and Boltzmann transport (15 atoms, 6 bands, 473 irreducible k-points): 11 s on 4 vCPUs (AMD EPYC).", "Together these used 21 vCPU-minutes."]}}